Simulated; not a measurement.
{"formula": "GaAlSb2", "space_group": "I-42d", "property": "point defect", "of": {"defect": "O on Sb's site"}, "method": {"name": "r²SCAN+rVV10 supercell at one k-point, searched from several starting structures in PBEsol, corrected for its size, and set against HSE06's band edges", "program": "VASP 6.6.1, with our DFT code for the band edges and the permittivity, and pydefect 0.10.1 for the correction", "known_error": "Twenty donors' levels were 0.15 eV from measured ones on average, but the seven deeper than 0.1 eV were 0.4 off and the worst 1.4; formation energies were 0.5 eV off for Schottky and Frenkel pairs, nearly all in halides, and a like calculation of neutral oxygen vacancies was 0.8 eV off."}, "notes": ["Charges from +1 to −3 were calculated, in a supercell of 48 atoms whose images lie 11.5 Å apart. There, at one mean-value k-point, away from Γ, VASP relaxed 17 defect structures with PBEsol, and then, with r²SCAN+rVV10, the best at each charge that the defect held. A relaxation stops, often at its first step in the second functional, once it is predicted to gain under 4 meV more in the first or 8 meV in the second, and that gain is counted. One that runs out of steps may have up to 50 meV left. The size correction (after Kumagai and Oba) uses a static permittivity of 13.4 to 13.5 by axis.", "O₂ is taken as no richer than at 1000 K and 1 bar, and all else is at 0 K.", "The remaining notes are on the crystal's structure and ground state.", "Without spin–orbit coupling, a narrow gap in r²SCAN+rVV10 of a compound of Sb, Te, Hg or Tl can be too wide as well as too narrow.", "With spin–orbit coupling a gap in r²SCAN+rVV10 is usually too narrow, so it needn't be nearer the real one than the gap without."], "caution": "Some of these results are doubtful; see the notes after them.", "values": {"host_band_gap_eV": 1.42, "stable_charges": [1, -1, -2, -3], "further_charges_may_be_stable": true, "transition_levels": [{"charges": "+1/-1", "above_valence_band_eV": 0.49, "below_conduction_band_eV": 0.93}, {"charges": "-1/-2", "above_valence_band_eV": 1.08, "below_conduction_band_eV": 0.33}, {"charges": "-2/-3", "above_valence_band_eV": 1.33, "below_conduction_band_eV": 0.09}], "formation_energy_with_fermi_level_at_valence_band_top_eV": {"+1": 2.82, "0": 3.4, "-1": 3.79, "-2": 4.87, "-3": 6.2}, "formation_energy_with_fermi_level_in_mid_gap_eV": 3.08, "growth_for_these_energies": {"favours_the_defect": "most", "chemical_potentials_from_elements_at_0_K_eV": {"O": -5.57, "Sb": -0.41}, "in_equilibrium_with": ["elemental Ga", "solid GaSb from the Materials Project", "solid Al₂O₃ from the Materials Project"]}, "unpaired_electrons": {"+1": 0, "-1": 0, "-2": 1, "-3": 0}, "capture_of_a_carrier": {"charge_before": 1, "captures": "electron", "zero_phonon_line_eV": 0.83, "relaxation_energy_eV": 0.37, "mean_phonon_energy_meV": 14, "huang_rhys_factor": 26.6, "classical_barrier_to_nonradiative_capture_eV": 0.14, "emission_peak_if_radiative_eV": 0.46, "emission_width_at_300_K_eV": 0.33}}, "structure": {"cell": {"a": 6.141, "c": 12.228}, "sites": [["Ga", "4a", 0, 0, 0], ["Al", "4b", 0, 0, 0.5], ["Sb", "8d", 0.2476, 0.25, 0.125]], "relaxed_in": "r²SCAN+rVV10", "starting_structure": "a calculated one from the Alexandria database"}, "ground_state": {"method": "r²SCAN+rVV10", "program": "our DFT code", "energy_above_hull_meV_per_atom": 3, "magnetic_order": "none"}, "notes_on_the_results": {"notes": ["Aligned by the mean electrostatic potential, HSE06's valence-band top lies 0.17 eV below r²SCAN+rVV10's, and its conduction-band bottom 0.16 eV above r²SCAN+rVV10's, whose gap is 1.08 eV with the supercell's settings. These values leave out spin–orbit coupling, which narrows the ground state's gap by 0.21 eV. Unless it is said below, a deep level stays put while those edges move, so its depth changes by that edge's shift.", "The level (+1/−1) takes more than one electron at once, but there the charge 0 lies 0.10 eV higher, so near that a negative U isn't shown.", "At a charge of +1, it has 2 Al at 1.75 Å, where Sb had 2 Ga at 2.65 Å and 2 Al at 2.66 Å (of which 2 Ga are now 3.61 to 3.75 Å away), and lies 0.9 Å off the site. At a charge of −1, it has 2 Al at 1.75 Å and 1 Ga at 2.83 Å, where Sb had 2 Ga at 2.65 Å and 2 Al at 2.66 Å (of which 1 Ga is now 3.21 Å away), and lies 1.1 Å off the site, and one Ga atom has moved 0.9 Å towards the defect's site. At a charge of −2, with one unpaired electron and 47% of the atoms' spin on two Ga, it has 2 Al at 1.74 Å, where Sb had 2 Ga at 2.65 Å and 2 Al at 2.66 Å (of which 2 Ga are now 2.99 to 3.08 Å away), and lies 1.3 Å off the site, and 2 Ga atoms have moved 0.7 to 0.8 Å towards the defect's site. At a charge of −3, it has 2 Al at 1.73 Å, where Sb had 2 Ga at 2.65 Å and 2 Al at 2.66 Å (of which 2 Ga are now 2.88 to 3.04 Å away), and lies 1.4 Å off the site, and 2 Ga atoms have moved 0.7 to 0.8 Å towards the defect's site.", "These energies put the crystal 3 meV per atom above its competing phases of other formulas, which is within the functional's error, so it is taken as level with them, which narrows the chemical potentials' range or fixes them.", "At a charge of +1 the defect can capture an electron from the conduction-band bottom, which frees 0.83 eV. The atoms then move, by 5.9 amu^½ Å in mass-weighted distance, and give 0.37 eV to phonons, so the emission peaks at 0.46 eV. By the forces that set off that motion, the phonons' mean energy is 14 meV, and so the Huang–Rhys factor is 27. That makes the band 0.17 eV wide at half its height in the cold, and 0.33 eV at 300 K. The two states' parabolas cross 0.14 eV up, which is the classical barrier to capture without light. Any error in HSE06's gap passes into these energies. This capture is at the level (+1/0), 0.59 eV above the valence-band top and 0.83 eV below the conduction-band bottom. That isn't among the levels above, since the state at a charge of 0 misses being stable by 0.10 eV where it comes nearest. In that state, with one unpaired electron and 45% of the atoms' spin on one Ga, it has 2 Al at 1.75 Å, where Sb had 2 Ga at 2.65 Å and 2 Al at 2.66 Å (of which 2 Ga are now 3.14 to 3.71 Å away), and lies 1.0 Å off the site. Stiff modes rule the phonons' mean energy, so the Huang–Rhys factor is a lower bound. In our tests in GaN, this method's emission peaks were 0.15 to 0.9 eV too low.", "That near the conduction-band bottom, and at so high a charge, (−2/−3) may not lie in the gap at all, given the error of the correction for the cell's size.", "The size correction reaches 1.6 eV, so the energy at a charge of −3 is less sure. The level (−2/−3) lies inside r²SCAN's own conduction band, and would leave the gap if it moved with that edge to HSE06's. Only the nearest neighbours are listed, so longer bonds may be left out."]}, "run_times": {"this_property": ["Our DFT code, r²SCAN single point, 2 runs (8 atoms): 7 s (36 k-points) and 7 s (200 k-points) on 4 vCPUs (AMD EPYC).", "Our DFT code, r²SCAN single point with band energies, 3 runs (8 atoms): from 7 s (75 k-points, bands at 4 k-points) to 10 s (36 k-points, bands at 49 k-points) on 4 vCPUs (AMD EPYC), summing to 25 s.", "Our DFT code, HSE06 single point with band energies (8 atoms, 75 k-points, bands at 5 k-points): 89 s on 16 vCPUs (AMD EPYC).", "Our DFT code, r²SCAN DFPT Γ-point phonons, permittivity and Born charges with their ground state (8 atoms, 5×5×5 k-mesh, 9×9×9 k-mesh for the density and further k-points of its own for the field's response): 80 s on 16 vCPUs (AMD EPYC).", "pydefect, finite-size charge corrections, 19 runs: 2 to 3 s each on 4 vCPUs, summing to 40 s.", "Its runs, timed or not, include those on the perfect crystal, and any on an element, but not those behind its hull of competing phases."]}}